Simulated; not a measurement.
{"formula": "CsPbVS4", "space_group": "P2_1/m", "property": "phonon spectrum", "method": {"name": "harmonic phonons by finite displacements in r²SCAN+rVV10", "program": "Our DFT code for the forces and phonopy 4.13 for the interpolation, with our own scripts for the force constants and sums", "known_error": "In our tests of r²SCAN, 11 of 136 crystals with a measured structure had an imaginary mode, and in 7 crystals whose lowest mode was at 20i to 73i cm⁻¹, VASP's lay within 9 cm⁻¹ of it."}, "notes": ["The force constants are from frozen waves at 8 distinct wavevectors, on a superlattice that is at least 13 Å across.", "The LO–TO splitting is from Born charges and ε∞ found by perturbation theory in our DFT code with r²SCAN.", "The optical frequencies at Γ are without the shift of the longitudinal modes.", "The zone's boundary is listed only where a wave doubles the cell.", "The dispersion's lines are in the reciprocal axes of the conventional cell, and run from Γ up to the wave that doubles the primitive cell. A point with * is interpolated, which is least sure for the lowest branches, and can make a real mode imaginary. At ζ = 0 the longitudinal modes have their shift for that direction.", "A negative frequency is an imaginary one.", "Wavevectors q are in the reciprocal axes of the conventional cell.", "The vibrations are calculated without spin–orbit coupling, which can shift them with such heavy atoms."], "caution": "Some of these results are doubtful; see the notes after them.", "values": {"has_imaginary_modes": true, "most_imaginary_frequency_cm-1": -35, "most_imaginary_at": "q = (0, 0, 1/2)", "highest_frequency_cm-1": 517, "optical_frequencies_at_gamma_cm-1": [-34, 12, 39, 43, 44, 47, 51, 56, 63, 76, 89, 92, 97, 100, 107, 113, 117, 117, 128, 130, 138, 167, 175, 178, 184, 187, 188, 203, 203, 220, 226, 421, 422, 472, 474, 492, 492, 497, 499], "highest_longitudinal_frequency_at_gamma_cm-1": 517, "frequencies_at_zone_boundary_cm-1": {"q = (0, 0, 1/2)": [-35, 13, 20, 23, 34, 38, 39, 41, 47, 49, 63, 68, 72, 88, 91, 99, 110, 111, 116, 118, 118, 129, 130, 138, 167, 175, 178, 184, 187, 188, 203, 203, 220, 225, 421, 423, 472, 474, 492, 494, 501, 504], "q = (1/2, 0, 0)": [-33, -23, 33, 38, 39, 39, 40, 45, 57, 59, 65, 67, 73, 78, 97, 105, 107, 112, 116, 116, 118, 127, 133, 140, 171, 174, 179, 186, 187, 188, 202, 204, 221, 222, 422, 422, 471, 474, 493, 498, 506, 509], "q = (1/2, 0, 1/2)": [-31, -23, 19, 22, 34, 41, 43, 47, 53, 62, 64, 69, 74, 78, 100, 104, 105, 113, 116, 116, 119, 127, 132, 140, 171, 173, 179, 185, 186, 190, 202, 205, 221, 222, 421, 423, 471, 473, 490, 495, 503, 517], "q = (0, 1/2, 0)": [19, 19, 34, 34, 40, 40, 43, 43, 55, 55, 65, 65, 69, 69, 90, 90, 103, 103, 112, 112, 133, 133, 147, 147, 172, 172, 183, 183, 193, 193, 201, 201, 212, 212, 419, 419, 483, 483, 496, 496, 497, 497], "q = (1/2, 1/2, 0)": [23, 23, 38, 38, 42, 42, 47, 47, 57, 57, 69, 69, 76, 76, 93, 93, 102, 102, 111, 111, 134, 134, 145, 145, 177, 177, 183, 183, 187, 187, 200, 200, 211, 211, 420, 420, 486, 486, 495, 495, 499, 499], "q = (0, 1/2, 1/2)": [24, 24, 37, 37, 39, 39, 42, 42, 59, 59, 67, 67, 71, 71, 90, 90, 100, 100, 111, 111, 132, 132, 145, 145, 172, 172, 183, 183, 193, 193, 201, 201, 211, 211, 420, 420, 484, 484, 490, 490, 500, 500], "q = (1/2, 1/2, 1/2)": [26, 26, 34, 34, 40, 40, 47, 47, 55, 55, 65, 65, 77, 77, 92, 92, 105, 105, 111, 111, 134, 134, 146, 146, 176, 176, 184, 184, 186, 186, 201, 201, 212, 212, 420, 420, 484, 484, 493, 493, 502, 502]}, "dispersion_cm-1": {"(ζ, 0, 0)": {"ζ = 0": [-34, 0, 0, 0, 12, 39, 43, 44, 47, 51, 56, 63, 76, 92, 97, 99, 107, 113, 117, 117, 128, 130, 137, 146, 167, 175, 178, 184, 188, 188, 203, 204, 220, 227, 422, 422, 472, 474, 492, 496, 497, 514], "ζ = 1/8*": [-34, -13, 13, 19, 20, 38, 43, 46, 49, 50, 57, 63, 76, 90, 95, 103, 107, 113, 114, 117, 129, 130, 136, 144, 167, 175, 178, 184, 187, 188, 202, 205, 220, 226, 421, 423, 472, 474, 492, 497, 498, 514], "ζ = 1/4*": [-34, -19, 25, 27, 33, 37, 43, 47, 49, 55, 59, 65, 77, 86, 93, 106, 107, 111, 113, 116, 128, 129, 135, 141, 168, 175, 179, 185, 186, 188, 201, 205, 220, 225, 421, 423, 471, 474, 492, 497, 501, 513], "ζ = 1/2": [-33, -23, 33, 38, 39, 39, 40, 45, 57, 59, 65, 67, 73, 78, 97, 105, 107, 112, 116, 116, 118, 127, 133, 140, 171, 174, 179, 186, 187, 188, 202, 204, 221, 222, 422, 422, 471, 474, 493, 498, 506, 509]}, "(0, ζ, 0)": {"ζ = 0": [0, 0, 0, 12, 24, 39, 43, 44, 47, 51, 61, 63, 76, 89, 92, 97, 100, 107, 116, 117, 128, 130, 134, 138, 168, 175, 178, 184, 187, 188, 203, 203, 220, 226, 421, 422, 472, 492, 492, 495, 497, 499], "ζ = 5/24*": [-15, 16, 26, 27, 33, 39, 42, 44, 46, 54, 58, 64, 74, 87, 90, 95, 97, 108, 112, 116, 128, 134, 138, 140, 169, 174, 180, 184, 189, 190, 202, 203, 217, 222, 420, 421, 475, 490, 493, 496, 496, 498], "ζ = 1/4*": [-14, 19, 28, 30, 36, 39, 42, 44, 47, 55, 57, 64, 73, 86, 89, 94, 97, 109, 111, 116, 129, 135, 139, 141, 169, 174, 180, 184, 190, 190, 202, 203, 216, 220, 420, 421, 476, 489, 494, 496, 496, 498], "ζ = 1/2": [19, 19, 34, 34, 40, 40, 43, 43, 55, 55, 65, 65, 69, 69, 90, 90, 103, 103, 112, 112, 133, 133, 147, 147, 172, 172, 183, 183, 193, 193, 201, 201, 212, 212, 419, 419, 483, 483, 496, 496, 497, 497]}, "(0, 0, ζ)": {"ζ = 0": [-34, 0, 0, 0, 12, 39, 43, 44, 47, 51, 56, 63, 76, 89, 92, 97, 107, 113, 117, 117, 127, 128, 130, 138, 167, 175, 178, 184, 187, 188, 203, 203, 220, 226, 421, 422, 472, 474, 492, 495, 497, 506], "ζ = 1/4*": [-35, 10, 14, 16, 27, 39, 40, 44, 45, 49, 61, 65, 75, 88, 91, 99, 108, 112, 115, 117, 124, 129, 130, 138, 167, 175, 178, 184, 187, 188, 203, 203, 220, 226, 421, 422, 472, 474, 492, 494, 499, 505], "ζ = 1/2": [-35, 13, 20, 23, 34, 38, 39, 41, 47, 49, 63, 68, 72, 88, 91, 99, 110, 111, 116, 118, 118, 129, 130, 138, 167, 175, 178, 184, 187, 188, 203, 203, 220, 225, 421, 423, 472, 474, 492, 494, 501, 504]}}, "density_of_states": {"bin_width_cm-1": 40, "percent_of_modes": [11, 19, 16, 9, 14, 9, 0, 0, 0, 0, 5, 3, 12], "percent_imaginary": 2.2}, "mean_frequency_cm-1": null, "zero_point_energy_meV_per_atom": null, "vibrational_entropy_J_per_K_mol_atoms": null, "isochoric_heat_capacity_J_per_K_mol_atoms": null}, "structure": {"cell": {"a": 6.702, "b": 6.858, "c": 9.245, "beta": 108.19}, "sites": [["Cs", "2e", 0.2172, 0.25, 0.4303], ["Pb", "2e", 0.255, 0.25, 0.9502], ["V", "2e", 0.6958, 0.25, 0.8221], ["S", "2e", 0.8882, 0.25, 0.6749], ["S", "2e", 0.891, 0.25, 0.0543], ["S", "4f", 0.5077, 0.5005, 0.2151]], "relaxed_in": "r²SCAN+rVV10", "starting_structure": "a calculated one from the Alexandria database"}, "ground_state": {"method": "r²SCAN+rVV10", "program": "our DFT code", "energy_above_hull_meV_per_atom": 0, "magnetic_order": "none"}, "notes_on_the_results": {"notes": ["There are imaginary modes at 4 of the 8 wavevectors that were calculated. The lowest calculated mode is 35i cm⁻¹ at q = (0, 0, 1/2). It has 45% of its kinetic energy on S and 42% on Pb, and moves the atoms mostly along b. S moves furthest. So the crystal would distort at 0 K, unless zero-point motion prevents it. Heat can make such a structure stable, which harmonic phonons can't show.", "The sums over the modes don't count as values, since they need every mode to be real. With every imaginary mode, which is 2.2% of all, taken as a real one of the same size, the sums over the zone give a mean frequency of 180 cm⁻¹, a zero-point energy of 33.4 meV per atom, and at 298 K an entropy of 39.5 and a heat capacity of 22.7 J/(K·mol of atoms). The lowest gap in the spectrum runs from 148 to 167 cm⁻¹.", "The remaining notes are on the crystal's structure and ground state.", "Spin–orbit coupling narrows the gap in r²SCAN+rVV10 little, if at all. In our tests on such compounds of Pb, Bi or Po, that gap was typically 20 to 30% narrower than HSE06's, which may itself be too wide."]}, "run_times": {"this_property": ["Our DFT code, r²SCAN+rVV10 single point, 110 runs: from 11 s (14 atoms, 96 k-points) to 71 s (28 atoms, 48 k-points) on 16 vCPUs, summing to 71 min.", "Our DFT code, r²SCAN DFPT permittivity and Born charges with their ground state (14 atoms, 36 k-points, further k-points of its own for the field's response): 44 s on 16 vCPUs (Intel Xeon).", "phonopy, phonon spectrum and thermal properties from given force constants (14 atoms): 4 s on 4 vCPUs (AMD EPYC).", "phonopy, phonon density of states from given force constants (14 atoms): 2 s on 4 vCPUs (AMD EPYC).", "phonopy, phonon dispersion from given force constants (14 atoms): 2 s on 4 vCPUs (AMD EPYC).", "Together these used 19 vCPU-hours."]}}